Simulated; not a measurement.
{"formula": "Ca2Mg4Zn3", "space_group": "C2/m", "property": "Bader charges", "method": {"name": "r²SCAN, with Bader's analysis of the density", "program": "our DFT code", "known_error": "In our tests on over 100 crystals, our DFT code's and VASP's mean charges of an element differed by 0.01 e in the median, and by about 0.3 e at most, in perchlorates, where our DFT code's match a calculation with all the electrons."}, "notes": ["Sites are numbered by element in the order of the structure's list, and are given only where an element's atoms differ by 0.05 e or more.", "A Bader charge is not an oxidation state: in a salt it's usually smaller, and in an alloy it also counts how the atoms share the space.", "Our own script averages the atoms' charges, and gives any maximum of the density on a bond between two like atoms of a non-metal or metalloid to those atoms.", "Electrons between the atoms, as in an electride, count as an atom's unless the density has a maximum there."], "caution": "Some of these results are doubtful; see the notes after them.", "values": {"mean_charges_e": {"Ca": 1.3, "Mg": null, "Zn": -1.48}, "charges_of_unlike_sites_e": {"Zn1": -1.43, "Zn2": -1.5}, "mean_basin_volumes_Å3": {"Ca": 16.9, "Mg": 12.7, "Zn": 33.4}, "electrons_outside_the_atoms_per_formula_unit": null}, "structure": {"cell": {"a": 14.244, "b": 4.908, "c": 6.803, "beta": 119.43}, "sites": [["Ca", "4i", 0.3401, 0, 0.7125], ["Mg", "4i", 0.178, 0, 0.9513], ["Mg", "4i", 0.4166, 0, 0.2798], ["Zn", "2a", 0, 0, 0], ["Zn", "4i", 0.0661, 0, 0.4233]], "relaxed_in": "r²SCAN", "starting_structure": "a calculated one from the Alexandria database"}, "ground_state": {"method": "r²SCAN", "program": "our DFT code", "energy_above_hull_meV_per_atom": 101, "magnetic_order": "none"}, "notes_on_the_results": {"notes": ["The density has maxima away from the nuclei, whose 2.19 electrons per formula unit belong to no atom.", "Some are so faint that a small change of the density could remove them. Mg has +1.00 e with them and about +0.46 without, so its charge is not settled.", "The basins leave out 11% of the cell, where the density is under 0.001 electrons per bohr³ or belongs to no atom."]}, "run_times": {"this_property": ["Our DFT code, r²SCAN single point with Bader charges (9 atoms, 400 k-points): 18 s on 16 vCPUs (Intel Xeon)."]}}